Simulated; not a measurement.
{"formula": "Zn3In2Se6", "space_group": "R3", "property": "band gap under pressure", "method": {"name": "r²SCAN+rVV10, from cells of slightly less and more volume with the shape and atoms relaxed, at 0 K", "program": "dft", "known_error": "In our tests of r²SCAN on nine mostly stiff crystals without moments, the gap's dE/d ln V was on average 1.0 eV from the measured one and its dE/dP 7 meV per GPa, though a soft crystal's error per GPa can be many times that."}, "notes": ["The remaining notes are on the crystal's structure and ground state.", "The gap in r²SCAN+rVV10 is typically 20 to 30% too narrow, by our tests."], "values": {"gap_slope_with_pressure_meV_per_GPa": 33.6, "gap_slope_with_log_volume_eV": -1.56, "least_direct_gap_slope_with_log_volume_eV": -1.56, "hydrostatic_bulk_modulus_GPa": 46.4}, "structure": {"cell": {"a": 6.956, "c": 19.848}, "sites": [["Zn", "9b", 0.0016, 0.3139, 0], ["In", "3a", 0, 0, 0.1632], ["In", "3a", 0, 0, 0.4964], ["Se", "3a", 0, 0, 0.2957], ["Se", "3a", 0, 0, 0.6279], ["Se", "3a", 0, 0, 0.9503], ["Se", "9b", 0.0363, 0.3699, 0.456]], "relaxed_in": "r²SCAN+rVV10", "starting_structure": "a calculated one, made by putting other elements into a structure from the Materials Project or the Crystallography Open Database and relaxing it with the learned potential PET-OMat"}, "ground_state": {"method": "r²SCAN+rVV10", "program": "dft", "energy_above_hull_meV_per_atom": 19, "band_gap_eV": 1.39, "magnetic_order": "none"}, "notes_on_the_results": {"notes": ["With 2% less and more volume (steps of 0.02 in ln V), and the shape and atoms relaxed, the pressure changes by +0.97 and −0.88 GPa, which is a bulk modulus of 46.4 GPa. Each 1% of volume changes a by 0.34% and c by 0.33%.", "The r²SCAN+rVV10 gap changes by +30 meV when squeezed and by −33 meV when stretched, so dE/d ln V is −1.56 eV and dE/dP is 33.6 meV per GPa.", "The gap stays direct, so the least direct gap has nearly the same slope."]}, "run_times": {"this_property": ["r²SCAN+rVV10 relaxation in a fixed cell, 5 runs (11 atoms, 162 k-points): from 9 s (1 step) to 23 s (4 steps) on 16 vCPUs (AMD EPYC), summing to 80 s.", "r²SCAN+rVV10 single point with band energies, 3 runs (11 atoms, 50 k-points): from 20 s (bands at 14 k-points) to 27 s (bands at 35 k-points) on 4 vCPUs (Intel Xeon), summing to 74 s.", "Together these used 26 vCPU-minutes."]}}